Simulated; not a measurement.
{"formula": "SrCaY2In4", "space_group": "R-3m", "property": "relaxed structure and formation energy", "method": {"name": "r²SCAN", "program": "dft", "known_error": "On alloys and other crystals with few anions or none in our tests, it missed measured formation enthalpies by 0.05 eV per atom and volumes by 1.5% on average. Its competing phases and elements may have used any of our builds. Put on one zero, their energies agreed within 0.13 meV per atom in nine of ten, but about one magnetic run in fifty ended in another state."}, "notes": ["A learned potential took the relaxation's first steps, and DFT finished it. No distortion of lower symmetry was looked for, except any that an order of spins or orbitals brings, so the crystal may be unstable against one.", "The hull is built from a list of measured and predicted phases of these elements, in the same method. Most of those were relaxed by a learned potential and then loosely by DFT, which in a few left the potential's cell as it was.", "In our tests the cohesive energies of 22 transition metals missed by 0.4 eV per atom on average, and a compound carries its elements' errors in proportion.", "The states at the Fermi level are averaged over about 0.1 eV.", "A label such as In1 counts that element's sites, in the structure's order.", "Our list of phases has no other structure of this formula, so none was compared."], "values": {"formation_energy_eV_per_atom": -0.541, "energy_above_hull_meV_per_atom": 57, "cohesive_energy_eV_per_atom": 3.26, "band_gap_eV": 0.0, "states_at_fermi_level_per_eV_per_atom": 0.5, "unenhanced_sommerfeld_coefficient_mJ_per_K2_per_mol_of_atoms": 1.18, "density_g_per_cm3": 5.58, "volume_Å3_per_atom": 28.43, "magnetic_order": "none", "dimensions_of_bonding": 3, "is_polar": false, "nearest_neighbours_Å": {"Ca–In": 3.28, "Y–In": 3.28, "Sr–In": 3.35}, "neighbours": {"Sr": "8 In (6 at 3.35 and 2 at 3.38 Å) and 6 Y at 3.86 Å", "Ca": "8 In (2 at 3.28 and 6 at 3.31 Å) and 6 Y at 3.83 Å", "Y": "8 In at 3.28 to 3.42 Å, 3 Ca at 3.83 Å and 3 Sr at 3.86 Å", "In1": "4 Y (1 at 3.28 and 3 at 3.33 Å), 3 Ca at 3.31 Å and 1 Sr at 3.38 Å", "In2": "1 Ca at 3.28 Å, 4 Y (3 at 3.32 and 1 at 3.42 Å) and 3 Sr at 3.35 Å"}, "shortest_distances_of_other_pairs_Å": {"In–In": 3.8}, "lowest_mixture_of_other_formulas": [{"formula": "YIn", "space_group": "Cmcm", "share_of_atoms": 0.5, "formation_energy_eV_per_atom": -0.621, "structure_is_by_analogy": true}, {"formula": "CaIn", "space_group": "I4/mmm", "share_of_atoms": 0.25, "formation_energy_eV_per_atom": -0.586, "structure_is_from": "the Materials Project"}, {"formula": "SrIn", "space_group": "Fdd2", "share_of_atoms": 0.25, "formation_energy_eV_per_atom": -0.564, "structure_is_from": "the Materials Project"}], "energy_above_that_mixture_meV_per_atom": 57}, "structure": {"cell": {"a": 5.43, "c": 26.726}, "sites": [["Sr", "3a", 0, 0, 0], ["Ca", "3b", 0, 0, 0.5], ["Y", "6c", 0, 0, 0.2491], ["In", "6c", 0, 0, 0.1266], ["In", "6c", 0, 0, 0.3772]], "relaxed_in": "r²SCAN", "before_relaxation": {"source": "a calculated one from the Alexandria database", "space_group": "R-3m", "cell": {"a": 5.453, "c": 26.742}, "sites": [["Sr", "3a", 0, 0, 0], ["Ca", "3b", 0, 0, 0.5], ["Y", "6c", 0, 0, 0.2489], ["In", "6c", 0, 0, 0.1267], ["In", "6c", 0, 0, 0.3767]]}}, "notes_on_the_results": {"notes": ["The formation energy is relative to fcc Sr (ferromagnetic in r²SCAN, unlike the real metal; the moments lower that metal by about 8 meV per Sr atom), fcc Ca, hcp Y (ferromagnetic in r²SCAN, unlike the real metal; the moments lower that metal by about 40 meV per Y atom) and tetragonal In.", "The YIn in the mixture lies 17 meV per atom below a measured form, which is in space group Pm-3m (COD 1539397).", "No lower state came from starting with parallel or opposed spins."]}, "run_times": {"relaxation_and_ground_state": ["The learned potential PET-MAD, first guess at the structure, which DFT may not use (8 atoms): 14 s on 4 vCPUs (AMD EPYC).", "r²SCAN single point, 7 runs (8 atoms): from 8 s (196 k-points, light settings) to 21 s (196 k-points, spin-polarised, light settings) on 4 vCPUs, summing to 97 s.", "r²SCAN single point, 4 runs (16 atoms, spin-polarised, light settings): from 8 s (98 k-points) to 17 s (100 k-points) on 16 vCPUs (AMD EPYC), summing to 46 s.", "r²SCAN relaxation (8 atoms, 196 k-points, 4 steps): 9 s on 16 vCPUs (AMD EPYC).", "r²SCAN single point with band energies (8 atoms, 196 k-points, bands at 98 k-points): 27 s on 4 vCPUs (AMD EPYC).", "Together these used 24 vCPU-minutes."]}}